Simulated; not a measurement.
{"formula": "VAsO4", "space_group": "P2_1/c", "property": "relaxed structure and formation energy", "method": {"name": "r²SCAN", "program": "dft", "known_error": "On oxides and halides in our tests, it missed measured formation enthalpies by 0.07 eV per atom and volumes by 1% on average. Its competing phases and elements may have used any of our builds. Put on one zero, their energies agreed within 0.13 meV per atom in nine of ten, but about one magnetic run in fifty ended in another state."}, "notes": ["The hull is built from a list of measured and predicted phases of these elements, in the same method. Most of those were relaxed by a learned potential and then loosely by DFT, which in a few left the potential's cell as it was.", "In our tests the cohesive energies of 22 transition metals missed by 0.4 eV per atom on average, and a compound carries its elements' errors in proportion.", "A label such as O1 counts that element's sites, in the structure's order.", "The formation energy is relative to bcc V, black As (not its usual form) and O₂ molecules.", "r²SCAN can choose the wrong magnetic order, or give one to a crystal that really has none."], "caution": "Some of these results are doubtful; see the notes after them.", "structure": {"cell": {"a": 6.412, "b": 5.961, "c": 7.916, "beta": 113.13}, "sites": [["V", "4e", 0.1331, 0.1082, 0.2118], ["As", "4e", 0.294, 0.6013, 0.1441], ["O", "4e", 0.1134, 0.6705, 0.5701], ["O", "4e", 0.1459, 0.0534, 0.7441], ["O", "4e", 0.2879, 0.4871, 0.9496], ["O", "4e", 0.449, 0.1691, 0.2068]], "relaxed_in": "r²SCAN", "before_relaxation": {"source": "a calculated one from the Materials Project", "space_group": "P2_1/c", "cell": {"a": 6.518, "b": 6.156, "c": 7.978, "beta": 114.91}, "sites": [["V", "4e", 0.1271, 0.1192, 0.2098], ["As", "4e", 0.2962, 0.6107, 0.1459], ["O", "4e", 0.1052, 0.6685, 0.5696], ["O", "4e", 0.1543, 0.0413, 0.7505], ["O", "4e", 0.2873, 0.522, 0.9412], ["O", "4e", 0.4383, 0.1787, 0.2024]]}}, "values": {"formation_energy_eV_per_atom": -1.808, "energy_above_hull_meV_per_atom": 164, "cohesive_energy_eV_per_atom": 4.96, "band_gap_eV": 0.87, "gap_is_direct": false, "least_direct_gap_eV": 0.88, "density_g_per_cm3": 4.53, "volume_Å3_per_atom": 11.59, "magnetic_order": "ferromagnetic", "kind_of_order_is_decided_in_this_method": true, "net_moment_μB_per_formula_unit": 2.0, "dimensions_of_bonding": 3, "is_polar": false, "nearest_neighbours_Å": {"As–O": 1.66, "V–O": 1.84}, "neighbours": {"V": "6 O at 1.84 to 2.20 Å", "As": "4 O at 1.66 to 1.73 Å [AsO₄ tetrahedron, angles 99 to 114°]", "O1": "1 As at 1.73 Å and 2 V at 1.98 and 2.20 Å", "O2": "1 As at 1.72 Å and 2 V at 2.03 and 2.18 Å", "O3": "1 As at 1.67 Å and 1 V at 1.84 Å (As–O–V 151°)", "O4": "1 As at 1.66 Å and 1 V at 2.07 Å (As–O–V 131°)"}, "shortest_distances_of_other_pairs_Å": {"V–V": 3.36}, "lowest_mixture_of_other_formulas": [{"formula": "V2O5", "space_group": "P4/n", "share_of_atoms": 0.583, "formation_energy_eV_per_atom": -2.478, "structure_is_from": "our own calculations"}, {"formula": "As2O3", "space_group": "P2_1/c", "share_of_atoms": 0.417, "formation_energy_eV_per_atom": -1.265, "structure_is_from": "the Materials Project"}], "energy_above_that_mixture_meV_per_atom": 164}, "notes_on_the_results": {"notes": ["DFT reaches this structure both by itself and after a learned potential has taken the relaxation's first steps. No distortion of lower symmetry was looked for, except any that an order of spins or orbitals brings, so the crystal may be unstable against one.", "Through its 6 O, V shares an edge with 1 V, and corners with 2 V (V–O–V 118°) and 6 As. Through its 4 O, As shares corners with 6 V.", "Another structure of this formula, one built by analogy with a form of VPO₄, in space group Cmcm, lies 90 meV per atom below the crystal. That structure has a formation energy of −1.899 eV per atom and 11.6 Å³ per atom, and is listed with 12 atoms in its primitive cell. On its own mesh of k-points, that structure's gap is 1.0 eV in r²SCAN (a full calculation may find another magnetic order, and a gap that differs by about 1 eV).", "The V₂O₅ in the mixture lies 12 meV per atom below a measured form, which is in space group Pmmn (COD 2020756).", "The band gap is indirect, from Γ to a point near k = (0.34, 0, −0.64). Both edges of the gap belong to the majority spin. The least direct gap within one spin lies at Γ. Here k is in the reciprocal axes of the conventional cell.", "Without a U, the gap in r²SCAN of a compound with moments on an open d shell can be several times too narrow."]}, "run_times": {"relaxation_and_ground_state": ["The learned potential PET-OMat, first guess at the structure, which DFT may not use (24 atoms): 14 s on 4 vCPUs (AMD EPYC).", "r²SCAN single point, 3 runs (24 atoms): from 41 s (72 k-points, light settings) to 57 s (36 k-points, spin-polarised) on 4 vCPUs (Intel Xeon), summing to 2.5 min.", "r²SCAN single point, 23 runs (spin-polarised): from 8 s (24 atoms, 72 k-points, light settings) to 1.8 min (96 atoms, 18 k-points, light settings) on 16 vCPUs, summing to 8.7 min.", "r²SCAN relaxation, 3 runs (24 atoms, spin-polarised): from 18 s (36 k-points, 6 steps) to 41 s (72 k-points, 11 steps) on 16 vCPUs (AMD EPYC), summing to 95 s.", "r²SCAN single point with band energies, 3 runs (24 atoms, 160 k-points, spin-polarised): from 20 s (bands at 10 k-points) to 33 s (bands at 164 k-points) on 16 vCPUs (AMD EPYC), summing to 75 s.", "Together these used 3.3 vCPU-hours."]}}